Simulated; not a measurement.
{"formula": "PtSe2", "space_group": "P-3m1", "property": "electric field gradients and quadrupole couplings", "method": {"name": "r²SCAN+rVV10", "program": "dft", "known_error": "In our tests on 74 crystals, 83 quadrupole couplings of various elements lay typically 10% from the measured ones, and within 25% four times in five, though small ones can be far off."}, "notes": ["The gradients are for atoms at rest. Vzz is the tensor's principal value of largest size.", "Spin–orbit coupling is left out, which can move the gradients at and beside Pt. In our tests it moved some heavy elements' by next to nothing, and Bi's in Bi₂Se₃ by over half."], "values": {"sites": {"Pt": {"Vzz_1e21_V_per_m2": null}, "Se": {"Vzz_1e21_V_per_m2": -7.28, "asymmetry": 0.0, "Vzz_axis": "along c"}}}, "structure": {"cell": {"a": 3.729, "c": 5.271}, "sites": [["Pt", "1a", 0, 0, 0], ["Se", "2d", "1/3", "2/3", 0.2464]], "relaxed_in": "r²SCAN+rVV10", "starting_structure": "a measured one from the Crystallography Open Database"}, "ground_state": {"method": "r²SCAN+rVV10", "program": "dft", "energy_above_hull_meV_per_atom": 0, "magnetic_order": "none"}, "notes_on_the_results": {"notes": ["In 10²¹ V/m², Vzz comes out as +8.47 (asymmetry 0.00) at Pt. That isn't given as a value, since it's what is left of large parts that cancel, on which our codes have disagreed.", "By Löwdin's projections, Se's p orbital along the axis of Vzz holds 1.48 electrons, and the two across it 1.41 each on average. These counts move charge from anions to cations, so they compare only between sites with like neighbours, and to about 0.03 electron. So small an imbalance says little about the gradient."]}, "run_times": {"this_property": ["r²SCAN+rVV10 single point with electric field gradients, 2 runs (3 atoms): 7 s (7,744 k-points) and 17 s (18,432 k-points) on 16 vCPUs.", "r²SCAN+rVV10 single point (3 atoms, 3,888 k-points): 14 s on 4 vCPUs (AMD EPYC).", "Together these used 7.3 vCPU-minutes."]}}